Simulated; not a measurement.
{"formula": "C6H5BrN2O2", "space_group": "Pna2_1", "property": "orbital make-up of the electronic states", "method": {"name": "r²SCAN+rVV10, with Löwdin's projections of the states", "program": "our DFT code", "known_error": "In our tests on 61 crystals, our DFT code and VASP agreed within 0.05 eV on a centre and 1 point on a share nine times in ten, but another choice of orbitals often changes a share by 10 to 60% of itself, and typically moves a centre by 0.1 eV, or by 0.3 for an early metal's d and 0.7 for a metal's p."}, "notes": ["Our DFT code projects the states on free atoms' orbitals, made orthogonal by Löwdin's method, and our own script averages over energy, so counts and shares are approximate.", "A shell's centre is the mean energy of the middle 80% of its filled states, over all its element's atoms, and its marks are the means around their 10% and 90% points. Its count includes its share of the bonds, so a formally empty shell has one too.", "What a shell has below the lowest energy that is counted, as in the 2s bands of N, O and F, is left out, so its count can be short.", "Energies are from the valence-band top, and states are counted down to −12 eV. A shell may have gaps between its marks, so its centre is a mean and needn't be a level. Weight in a distant band can pull a mark far out, and the centre too.", "The shares of the highest filled and the lowest empty state are means over any states that are degenerate with them. Those within 0.3 eV can differ, since a flatter band nearby can outweigh that state.", "The rest of the states lies in shells that aren't named, such as most elements' outer s, or in no orbital, as between the atoms.", "These states are calculated without spin–orbit coupling, which would split Br 4p.", "The remaining notes are on the crystal's structure and ground state.", "In a crystal of molecules, the gap in r²SCAN+rVV10 was typically 35 to 45% narrower than by G₀W₀ in our tests."], "values": {"filled_shells": {"C 2p": {"electrons_per_atom": 2.7, "centre_eV": -5.16, "lower_mark_eV": -9.6, "upper_mark_eV": -1.1}, "H 1s": {"electrons_per_atom": 0.6, "centre_eV": -6.61, "lower_mark_eV": -9.8, "upper_mark_eV": -3.8}, "O 2p": {"electrons_per_atom": 4.4, "centre_eV": -3.72, "lower_mark_eV": -8.5, "upper_mark_eV": -1.5}, "N 2p": {"electrons_per_atom": 2.9, "centre_eV": -6.64, "lower_mark_eV": -9.0, "upper_mark_eV": -1.5}, "Br 4p": {"electrons_per_atom": 5.0, "centre_eV": -2.71, "lower_mark_eV": -5.8, "upper_mark_eV": -1.1}}, "shares_within_0.3_eV_of_the_valence_band_top_percent": {"C 2p": 47, "N 2p": 26, "Br 4p": 18, "O 2p": 8, "the rest": 2}, "shares_within_0.3_eV_of_the_conduction_band_bottom_percent": {"O 2p": 40, "N 2p": 31, "C 2p": 25, "H 1s": 1, "the rest": 3}, "shares_of_the_highest_filled_state_percent": {"C 2p": 44, "N 2p": 25, "Br 4p": 21, "O 2p": 8, "the rest": 1}, "shares_of_the_lowest_empty_state_percent": {"O 2p": 38, "N 2p": 30, "C 2p": 30, "the rest": 3}}, "structure": {"cell": {"a": 10.951, "b": 16.635, "c": 3.8}, "sites": [["C", "4a", 0.135, 0.1032, 0], ["C", "4a", 0.1453, 0.6287, 0.145], ["C", "4a", 0.1745, 0.1805, 0.9174], ["C", "4a", 0.1817, 0.5494, 0.2247], ["C", "4a", 0.2065, 0.039, 0.9036], ["C", "4a", 0.216, 0.6936, 0.2383], ["H", "4a", 0.043, 0.4971, -0.0448], ["H", "4a", 0.0502, 0.0945, 0.1404], ["H", "4a", 0.0604, 0.6386, 0.0047], ["H", "4a", 0.1425, 0.4299, 0.1403], ["H", "4a", 0.1871, 0.7541, 0.1762], ["O", "4a", 0.0109, 0.2346, 0.2145], ["O", "4a", 0.1352, 0.3157, 0.9456], ["N", "4a", 0.1021, 0.2474, 0.0323], ["N", "4a", 0.108, 0.4865, 0.1404], ["Br", "4a", 0.1546, 0.9338, 0.0226]], "relaxed_in": "r²SCAN+rVV10", "starting_structure": "a measured one from the Crystallography Open Database"}, "ground_state": {"method": "r²SCAN+rVV10", "program": "our DFT code", "energy_above_hull_meV_per_atom": 436, "magnetic_order": "none"}, "notes_on_the_results": {"notes": ["The remaining notes are on the crystal's structure and ground state.", "Its volume ends 6% smaller than in the measured structure from which it began. The calculation leaves out thermal and zero-point expansion."]}, "run_times": {"this_property": ["Our DFT code, r²SCAN+rVV10 single point with density of states (64 atoms, 63 k-points, 300-point k-mesh for the density of states): 2.2 min on 16 vCPUs (AMD EPYC)."]}}